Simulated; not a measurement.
{"formula": "CaGa3Al4", "space_group": "P4/mmm", "property": "orbital make-up of the electronic states", "method": {"name": "r²SCAN, with Löwdin's projections of the states", "program": "our DFT code", "known_error": "In our tests on 61 crystals, our DFT code and VASP agreed within 0.05 eV on a centre and 1 point on a share nine times in ten, but another choice of orbitals often changes a share by 10 to 60% of itself, and typically moves a centre by 0.1 eV, or by 0.3 for an early metal's d and 0.7 for a metal's p."}, "notes": ["Our DFT code projects the states on free atoms' orbitals, made orthogonal by Löwdin's method, and our own script averages over energy, so counts and shares are approximate.", "A shell's centre is the mean energy of the middle 80% of its filled states, over all its element's atoms, and its marks are the means around their 10% and 90% points. Its count includes its share of the bonds, so a formally empty shell has one too.", "Energies are from the Fermi level, and states are counted down to −17 eV. A shell may have gaps between its marks, so its centre is a mean and needn't be a level. Weight in a distant band can pull a mark far out, and the centre too.", "Densities of states are of both spins, and are converged to about 5%, except beside narrow peaks and in dips. Those at the Fermi level are averaged over about 0.1 eV, so beside a steep edge they take in its tail.", "The rest of the states lies in shells that aren't named, such as most elements' outer s, or in no orbital, as between the atoms. Most metals' empty p shells aren't projected on, so their neighbours' counts and shares take in part of that weight.", "The empty d shell of Ca is projected on for the shares, and not for the counts.", "The d shell of Ca is wide enough to take in part of the neighbours' states, so its weight at the Fermi level can be too high."], "values": {"filled_shells": {"Ga 4s": {"electrons_per_atom": 1.0, "centre_eV": -7.49, "lower_mark_eV": -10.3, "upper_mark_eV": -2.6}, "Ga 4p": {"electrons_per_atom": 2.6, "centre_eV": -3.7, "lower_mark_eV": -7.6, "upper_mark_eV": -1.0}, "Al 3p": {"electrons_per_atom": 2.0, "centre_eV": -4.36, "lower_mark_eV": -9.2, "upper_mark_eV": -1.1}}, "states_at_the_fermi_level_per_eV_per_atom": 0.19, "mean_states_per_eV_per_atom_in_ranges_from_the_fermi_level": {"−1.5 to 0 eV": 0.25, "−0.3 to 0 eV": 0.21, "0 to 0.3 eV": 0.24, "0 to 1.5 eV": 0.44}, "shares_at_the_fermi_level_percent": {"Al 3p": 29, "Ga 4p": 28, "Ga 4s": 13, "Ca 3d": 8, "the rest": 22}, "states_at_the_fermi_level_per_eV_per_atom_of_its_element": {"Ca 3d": 0.11, "Ga 4s": 0.066, "Ga 4p": 0.14, "Al 3p": 0.11}}, "structure": {"cell": {"a": 4.428, "c": 7.952}, "sites": [["Ca", "1a", 0, 0, 0], ["Ga", "1b", 0, 0, 0.5], ["Ga", "2h", 0.5, 0.5, 0.1552], ["Al", "4i", 0, 0.5, 0.3249]], "relaxed_in": "r²SCAN", "starting_structure": "a calculated one from the Alexandria database"}, "ground_state": {"method": "r²SCAN", "program": "our DFT code", "energy_above_hull_meV_per_atom": 58, "magnetic_order": "none"}, "notes_on_the_results": {"notes": ["Within 1.5 eV of the Fermi level the density of states, per eV and atom and averaged over about 0.1 eV, is highest (0.66) at +0.90 eV. Within 1.5 eV of the Fermi level it is lowest (0.19) at the Fermi level."]}, "run_times": {"this_property": ["Our DFT code, r²SCAN single point with density of states, 2 runs (8 atoms, 320 k-points, 2,025-point k-mesh for the density of states): 7 to 8 s each on 16 vCPUs (AMD EPYC).", "Of these, the runs added for the analysis of the shells (methods run: r²SCAN) used 1.9 vCPU-minutes.", "Of these, the runs added for the analysis of the Fermi level (methods run: r²SCAN) used 2.1 vCPU-minutes.", "A calculation may also rest on runs that weren't added for it."]}}